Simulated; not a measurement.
{"formula": "Ba2NiF6", "space_group": "Cmce", "property": "effective masses", "method": {"name": "r²SCAN+U without spin–orbit coupling or phonons, as the bare bands' conductivity masses, averaged over each edge's carriers at 300 K", "program": "The DFT code and BoltzTraP2 26.3.1"}, "notes": ["A carrier's mass is the harmonic mean over directions.", "The distance to the next band is the least at one k-point, among the states within 0.1 eV of the edge.", "A density-of-states mass is that of one band with both spins which would hold as many carriers.", "The moments are held in their order, which a real crystal may have lost at 300 K. Another order, even of nearly the same energy, can halve or double a heavy mass.", "Values are capped at 50 mₑ. A heavier mass is only rough, and the interpolation's noise can make it far too light.", "These masses can depend strongly on the U, and with the same U two codes differed by a quarter in one of our tests. Real carriers in such a crystal may hop as small polarons, which are left out.", "Coordinates of k are in the reciprocal axes of the conventional cell.", "The remaining notes are on the crystal's structure and ground state.", "In our tests on five chlorides and bromides, the gap in r²SCAN with a U was up to 1.5 eV too narrow. We have tested no fluoride, whose gap may be several eV too narrow.", "r²SCAN+U can choose the wrong magnetic order, or give one to a crystal that really has none."], "caution": "Some of these results are doubtful; see the notes after them.", "structure": {"cell": {"a": 17.427, "b": 6.036, "c": 6.033}, "sites": [["Ba", "8d", 0.3405, 0, 0], ["Ni", "4a", 0, 0, 0], ["F", "8e", 0.25, 0.2463, 0.25], ["F", "16g", 0.0765, 0.1644, 0.8353]], "relaxed_in": "r²SCAN+U (U = 2.4 eV on Ni)", "starting_structure": "a calculated one from the Open Quantum Materials Database"}, "values": {"electron_mass_mₑ": 7.5, "electron_masses_by_direction_mₑ": {"along b": 5.1, "along c": 5.1, "along a": "over 50"}, "electron_density_of_states_mass_mₑ": 3.8, "effective_density_of_conduction_states_at_300_K_per_cm3": 1.9e+20, "conduction_bottom_at": "Γ", "distance_to_the_next_conduction_band_of_its_spin_eV": 0.11, "distance_to_the_conduction_bottom_of_the_other_spin_eV": 2.01, "hole_mass_mₑ": 28, "hole_masses_by_direction_mₑ": {"along c": 19, "along b": 20, "along a": "over 50"}, "hole_density_of_states_mass_mₑ": 14, "effective_density_of_valence_states_at_300_K_per_cm3": 1.4e+21, "valence_top_at": "zone-boundary point k = (1, 0, 0)", "distance_to_the_next_valence_band_of_its_spin_eV": 0.0, "distance_to_the_valence_top_of_the_other_spin_eV": 0.33}, "ground_state": {"method": "r²SCAN+U", "program": "dft", "energy_above_hull_meV_per_atom": 113, "magnetic_order": "ferromagnetic", "kind_of_order_is_decided_in_this_method": false}, "notes_on_the_results": {"notes": ["Electrons, whose edge lies at Γ: 5.13 mₑ along b, 5.13 along c and 99 along a, with a harmonic mean of 7.50. Their density-of-states mass, that of one band with both spins which would hold as many carriers as all their valleys do, is 3.80 mₑ. At the edge's own wavevector, the next band of its spin lies 0.23 eV higher. Among the states within 0.1 eV of the edge, that vertical distance falls to about 0.11 eV. The other spin's edge lies about 2.01 eV higher.", "Holes, whose edge lies at the zone-boundary point k = (1, 0, 0): 18.9 mₑ along c, 19.8 along b and 280 along a, with a harmonic mean of 28.0. Their density-of-states mass, that of one band with both spins which would hold as many carriers as all their valleys do, is 14.4 mₑ. Two bands of one spin meet at the edge, to within 5 meV. The other spin's edge lies about 0.33 eV lower.", "The remaining notes are on the crystal's structure and ground state.", "The crystal lies 113 meV per atom above another structure of this formula, one from our own calculations in space group P-3m1.", "Another structure of this formula, one from the Materials Project in space group I4/mmm, lies 107 meV per atom below the crystal.", "The magnetic order is undecided, since the lowest states are too close to rank with confidence."], "on_the_method": {"known_error": "We have no test on magnets or on bands as narrow as its electrons' and holes', whose masses depend strongly on the functional and the U, and whose real carriers often hop as small polarons."}}, "run_times": {"this_property": ["r²SCAN+U single point with band energies, 4 runs (18 atoms, 144 k-points, spin-polarised): from 20 s (bands at 94 k-points) to 85 s (bands at 320 k-points) on 16 vCPUs, summing to 2.7 min.", "BoltzTraP2, band interpolation and Boltzmann transport (18 atoms, 6 bands, 116 irreducible k-points): 5 s on 4 vCPUs (AMD EPYC).", "Together these used 43 vCPU-minutes."]}}